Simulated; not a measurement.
{"formula": "Sr5V3O12F", "space_group": "P6_3/m", "property": "vacancy", "of": {"defect": "O vacancy", "site": ["O", "12i", 0.0918, 0.3411, 0.5675], "charge": 0}, "method": {"name": "r²SCAN supercell, relaxed in a fixed cell", "program": "dft", "known_error": "In 25 pure metals the vacancy's energy was 0.3 eV from the measured one on average and up to 1.1 eV off, and O's in twelve oxides 0.8 eV and up to 1.9; no alloy or metallic compound was checked, and of magnetic compounds only two oxides, whose O vacancies were 0.3 and 0.9 eV too high."}, "notes": ["It is in a supercell of 84 atoms that repeats every 10.0 Å.", "In the compound the chemical potential of O is at most its element's, and wherever it is lower, the vacancy costs less by as much.", "Only the neutral defect was calculated, though in a crystal with a gap a charged one may cost less.", "An element's sites are numbered in the order in which the structure lists them.", "The remaining notes are on the crystal's structure and ground state.", "In our tests on thirteen oxides of pentavalent V, the gap in r²SCAN was from 13% narrower than the measured one to 30% wider, and more often wider."], "values": {"formation_energy_with_its_atom_put_in_its_element_eV": 5.38, "the_same_with_no_atom_moved_eV": 5.81, "element_as": "O₂ molecules", "change_of_net_moment_muB": 0.0}, "structure": {"cell": {"a": 10.008, "c": 7.43}, "sites": [["Sr", "4f", "1/3", "2/3", 0.0011], ["Sr", "6h", 0.0097, 0.2494, 0.25], ["V", "6h", 0.3991, 0.3678, 0.25], ["O", "6h", 0.1656, 0.6825, 0.25], ["O", "6h", 0.5297, 0.1268, 0.25], ["O", "12i", 0.0918, 0.3411, 0.5675], ["F", "2a", 0, 0, 0.25]], "relaxed_in": "r²SCAN", "starting_structure": "a calculated one from the Materials Project"}, "ground_state": {"method": "r²SCAN", "program": "dft", "energy_above_hull_meV_per_atom": 0, "magnetic_order": "none"}, "notes_on_the_results": {"notes": ["Of the sites that DFT relaxed, the cheapest is O3.", "Relaxing moves the nearest atom, V, by 0.21 Å outwards.", "The crystal's gap in r²SCAN is 4.42 eV, and the vacancy leaves 2.0 electrons in it, about 2.9 eV above the valence band.", "A learned potential (PET-OMat) gave DFT its first guesses, and found no other low minimum by pushing the atoms around this vacancy. Also relaxed: O2, 0.11 eV higher (its largest move is O's 0.32 Å and its highest filled level lies about 2.8 eV above the valence band); O1 from a pushed guess, 0.36 eV higher (its largest move is O's 0.69 Å, its shortest new contact is O–Sr at 2.85 Å and its highest filled level lies about 3.0 eV above the valence band); O1 from its first guess, 0.40 eV higher (its largest move is O's 0.17 Å and its highest filled level lies about 3.0 eV above the valence band)."]}, "run_times": {"this_property": ["The learned potential PET-OMat, relaxations of a supercell with a vacancy (83 atoms, 3 defect positions): 2.9 min on 16 vCPUs (AMD EPYC).", "r²SCAN relaxation in a fixed cell, 6 runs (2×2×2 k-mesh): from 32 s (84 atoms, 5 steps) to 2.4 min (83 atoms, 7 steps) on 16 vCPUs, summing to 7.5 min.", "r²SCAN single point, 15 runs (83 atoms): from 22 s (2×2×2 k-mesh) to 2.4 min (2×2×2 k-mesh, spin-polarised) on 16 vCPUs, summing to 19 min.", "r²SCAN single point, 2 runs (42 atoms): 28 s (16 k-points) and 45 s (36 k-points) on 4 vCPUs (Intel Xeon).", "Together these used 7.9 vCPU-hours.", "Its runs, timed or not, include those on the perfect crystal, but not any shared ones behind its element's energy."]}}